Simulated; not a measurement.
{"material": "amorphous SiO₂/largely crystalline HfO₂ with an oxide layer of 75% Pb and 25% Ta", "family": "dipole layers between amorphous silica and largely crystalline hafnia", "design": {"dopant": "Pb", "codopant": "Ta", "share": 25}, "added_cations_1e14_per_cm2": {"Pb": 5.44, "Ta": 1.81}, "method": "Learned potentials made this structure. NEP89 quenched the two films, and PET-MAD relaxed them, and then, with every mass set to 25 u, melted the middle of the stack at 5000 K, held it at 3200 K for 4.5 ps, cooled it to 1400 K in 9 ps and then to 100 K, and relaxed it. r²SCAN at 500 eV (PAW, Γ point, dipole correction) then relaxed it for up to 12 steps, towards 0.12 eV/Å. Atoms tagged 0 stayed where the potentials put them, and those tagged 2 moved as one body. The undoped stacks' and crystalline oxides' values were calculated beforehand in the DFT code, with the same PAW files. A threshold shift is the vacuum step of a blank, which is the same stack with a layer of HfO₂, less this stack's.", "check_against_measurements": "This method missed its check: for six elements, differences between mean shifts were 0.32 V off, where 0.25 was allowed and predicting no change gives 0.44. That supports a large change's direction, and not its size. The other quantities are unchecked. No measured shift was compared for Pb.", "limits": "There is no silicon channel, gate metal or fixed charge, and the layer was put at the interface by hand. The potentials have no explicit long-range electrostatics. PET-MAD's energies favour large dipoles more than r²SCAN's do, so it probably exaggerates differences between layers. The slab's free faces can set its gap. The melt's height is fixed by an assumed volume for each oxide, which the added thickness mostly repeats.", "note": "This is one small glass. Its step scatters from glass to glass by 0.6 to 1.2 V, depending on the layer, so only the mean of many is a prediction. A state's shares are as the DFT code divides it among the atoms, and another division would give other shares.", "zero_of_the_shifts": "The blank only adds HfO₂ to HfO₂, which should shift nothing, yet its vacuum step lies 0.26 ± 0.05 V from that of the stack with no layer, for an unknown cause. So the zero of these shifts is unsure by about that much, and those from the blank were mostly more negative than the measured ones.", "threshold_shift_of_all_cells_V": {"mean": -0.718, "standard_error": 0.073, "cells": 128, "mean_from_the_stack_with_no_layer": -0.453}, "r2SCAN": {"vacuum_step_hafnia_less_silica_eV": -1.243, "slab_gap_eV": 3.481, "highest_filled_state_shares": {"O": 0.69, "Si": 0.03, "Hf": 0.01, "Pb": 0.26, "Ta": 0.01}, "lowest_empty_state_shares": {"O": 0.38, "Si": 0.01, "Hf": 0.09, "Pb": 0.49, "Ta": 0.03}, "threshold_shift_V": -0.374, "largest_force_left_eV_per_angstrom": 0.082, "dopants": {"Pb": {"effective_coordination_number": 3.75, "oxygen_bond_angstrom": 2.385, "share_of_its_oxygens_on_Si": 0.53, "share_of_its_oxygens_on_Hf": 0.27}, "Ta": {"effective_coordination_number": 4.29, "oxygen_bond_angstrom": 1.894, "share_of_its_oxygens_on_Si": 0.12, "share_of_its_oxygens_on_Hf": 0.5}}, "Si_O_Si_bridges": 44, "oxygens_on_one_Si": 8, "O_O_bonds": 0}, "structure_from_the_learned_potentials": {"cell_angstrom": [10.5, 10.5, 30.0], "elements": "O O O O Si O Si O O O O O Si O O Si Si Si O Si Si O O O Si O Si O O Si O O O Si O O O O O Si Si O O Si O O O O O Si Si O O O O O O Si Si O Si O O O Si Si O O Si O O Si O O Hf Hf O O O O O O O O O Hf Hf O Hf O Hf Hf Hf Hf O O Hf O Hf O O O O O O O O Hf Hf O Hf Hf Hf O O O Hf O O O O O O Hf O Hf O O O O O O Hf Hf O O O Hf O O O O Hf Hf O Pb Ta O O Ta O Pb Pb O O O Pb Pb O O O O Pb", "tags": "1011000011011110101110010000111011011111000100010111010000001110010100101121121211222112121112222122121112122222112222212112111112122121111222121111111111111111111", "positions_angstrom": [[3.165, 8.152, 10.469], [8.443, 6.073, 8.005], [5.975, 4.093, 11.928], [5.948, 10.31, 12.331], [9.724, 2.888, 8.486], [2.887, 0.908, 8.191], [4.263, 3.494, 7.159], [10.034, 6.24, 5.995], [0.768, 9.158, 10.32], [2.233, 9.69, 12.486], [4.219, 4.968, 6.492], [10.009, 6.458, 10.424], [3.386, 1.872, 9.502], [4.638, 6.036, 10.763], [0.85, 4.487, 11.873], [7.697, 0.242, 6.016], [2.12, 3.411, 12.005], [8.454, 5.959, 6.372], [6.92, 1.716, 10.709], [5.118, 6.329, 16.776], [4.774, 5.158, 12.109], [3.634, 6.554, 8.353], [2.22, 6.694, 6.189], [9.034, 0.582, 11.983], [1.938, 1.7, 7.104], [7.77, 4.581, 5.782], [6.352, 8.117, 6.276], [4.83, 7.526, 6.131], [7.81, 5.245, 10.506], [5.896, 0.464, 10.874], [8.546, 3.217, 12.023], [3.028, 2.708, 6.403], [8.901, 8.823, 9.221], [9.019, 5.581, 9.461], [8.655, 2.882, 7.299], [9.306, 1.964, 9.738], [5.221, 6.148, 13.352], [3.42, 4.346, 12.391], [7.713, 5.368, 13.328], [8.482, 1.819, 11.136], [7.491, 9.409, 8.659], [9.236, 10.458, 5.572], [0.541, 7.594, 8.09], [1.892, 8.607, 11.393], [6.641, 9.567, 5.544], [3.904, 3.24, 8.751], [10.012, 4.357, 9.121], [6.577, 9.791, 9.921], [6.643, 8.289, 7.858], [3.413, 6.651, 9.913], [7.545, 4.48, 11.933], [7.234, 7.71, 14.434], [7.672, 0.173, 7.65], [1.29, 7.218, 12.08], [0.144, 10.117, 7.857], [0.609, 8.67, 5.689], [5.844, 3.1, 6.988], [0.024, 8.908, 8.938], [0.727, 7.261, 6.489], [7.322, 1.73, 5.464], [0.888, 5.942, 11.146], [2.368, 2.482, 10.658], [2.082, 5.754, 10.083], [1.306, 0.767, 5.932], [0.179, 10.134, 6.227], [6.606, 6.227, 14.241], [0.671, 2.4, 7.905], [7.523, 5.358, 20.788], [3.73, 6.478, 6.756], [7.495, 7.1, 5.73], [4.478, 0.968, 10.271], [7.357, 3.101, 6.37], [7.551, 1.868, 20.465], [7.712, 10.002, 19.272], [7.442, 7.093, 24.108], [1.179, 3.567, 20.418], [5.511, 6.415, 18.41], [8.59, 1.844, 24.536], [5.051, 3.464, 18.927], [8.916, 3.595, 22.723], [2.611, 6.835, 18.707], [2.291, 9.979, 15.558], [3.34, 5.34, 24.533], [0.942, 3.591, 22.53], [0.903, 8.843, 24.489], [1.199, 0.079, 20.398], [9.044, 2.064, 19.096], [8.591, 8.842, 24.536], [6.445, 3.619, 20.362], [6.191, 3.596, 22.523], [1.138, 0.136, 16.972], [3.73, 1.866, 19.234], [1.374, 7.118, 20.327], [7.442, 3.593, 24.109], [3.346, 8.847, 24.532], [6.15, 8.845, 24.477], [4.782, 8.846, 23.003], [10.302, 3.694, 18.902], [10.034, 8.844, 23.014], [3.345, 1.844, 24.532], [10.165, 8.918, 20.732], [3.662, 3.593, 22.715], [4.503, 7.685, 16.178], [2.54, 3.471, 18.791], [5.471, 8.803, 20.781], [3.666, 7.094, 22.723], [0.764, 1.87, 16.223], [4.781, 1.845, 23.002], [7.445, 0.092, 24.109], [0.901, 1.845, 24.491], [10.033, 1.844, 23.015], [2.195, 3.592, 24.113], [6.293, 0.158, 20.469], [8.044, 1.428, 17.36], [8.914, 7.097, 22.718], [6.145, 5.344, 24.48], [2.195, 7.093, 24.114], [6.192, 7.092, 22.521], [0.944, 7.096, 22.529], [7.861, 3.816, 18.855], [3.665, 0.096, 22.716], [4.986, 5.374, 20.776], [9.423, 6.444, 15.825], [2.2, 0.093, 24.114], [2.346, 1.802, 20.721], [6.263, 6.97, 20.311], [10.211, 9.001, 16.908], [10.269, 1.89, 20.84], [5.008, 1.788, 20.888], [0.898, 5.348, 24.481], [5.737, 0.305, 15.821], [8.588, 5.346, 24.532], [4.779, 5.343, 23.005], [3.712, 5.166, 19.056], [6.149, 1.846, 24.476], [3.876, 5.261, 16.915], [2.418, 0.456, 18.508], [9.033, 5.438, 19.411], [7.963, 7.281, 19.26], [8.918, 0.093, 22.723], [0.944, 0.092, 22.534], [6.193, 0.093, 22.523], [9.316, 8.793, 18.86], [10.029, 5.347, 23.008], [10.424, 6.976, 18.869], [4.3, 9.408, 14.518], [6.74, 0.118, 17.297], [10.317, 0.263, 18.799], [2.319, 5.268, 20.638], [8.865, 8.171, 15.597], [5.352, 0.515, 18.639], [2.663, 3.057, 15.486], [7.953, 9.078, 12.231], [6.29, 5.707, 15.769], [7.634, 8.942, 16.935], [1.352, 4.793, 15.551], [0.686, 0.411, 13.566], [2.07, 6.889, 16.441], [10.294, 5.311, 20.923], [1.839, 2.512, 13.301], [9.523, 9.06, 14.153], [2.225, 8.91, 20.516], [9.831, 4.202, 15.339]]}, "structure_after_r2SCAN": {"cell_angstrom": [10.5, 10.5, 30.0], "elements": "O O O O Si O Si O O O O O Si O O Si Si Si O Si Si O O O Si O Si O O Si O O O Si O O O O O Si Si O O Si O O O O O Si Si O O O O O O Si Si O Si O O O Si Si O O Si O O Si O O Hf Hf O O O O O O O O O Hf Hf O Hf O Hf Hf Hf Hf O O Hf O Hf O O O O O O O O Hf Hf O Hf Hf Hf O O O Hf O O O O O O Hf O Hf O O O O O O Hf Hf O O O Hf O O O O Hf Hf O Pb Ta O O Ta O Pb Pb O O O Pb Pb O O O O Pb", "tags": "1011000011011110101110010000111011011111000100010111010000001110010100101121121211222112121112222122121112122222112222212112111112122121111222121111111111111111111", "positions_angstrom": [[3.189, 8.075, 10.5], [8.443, 6.073, 8.005], [5.92, 3.939, 11.85], [5.889, 10.284, 12.287], [9.724, 2.888, 8.486], [2.887, 0.908, 8.191], [4.263, 3.494, 7.159], [10.034, 6.24, 5.995], [0.787, 9.132, 10.308], [2.241, 9.677, 12.424], [4.219, 4.968, 6.492], [9.934, 6.444, 10.444], [3.358, 1.876, 9.492], [4.594, 5.878, 10.682], [0.791, 4.466, 11.85], [7.697, 0.242, 6.016], [2.03, 3.357, 11.964], [8.454, 5.959, 6.372], [6.894, 1.678, 10.622], [4.976, 6.21, 16.527], [4.723, 5.008, 12.027], [3.634, 6.554, 8.353], [2.22, 6.694, 6.189], [8.954, 0.451, 11.868], [1.938, 1.7, 7.104], [7.77, 4.581, 5.782], [6.352, 8.117, 6.276], [4.83, 7.526, 6.131], [7.759, 5.13, 10.444], [5.854, 0.45, 10.841], [8.513, 3.108, 11.99], [3.028, 2.708, 6.403], [8.9, 8.833, 9.229], [8.985, 5.55, 9.457], [8.655, 2.882, 7.299], [9.312, 1.933, 9.711], [5.154, 6.023, 13.24], [3.358, 4.24, 12.358], [7.65, 5.242, 13.231], [8.45, 1.735, 11.071], [7.491, 9.409, 8.659], [9.236, 10.458, 5.572], [0.541, 7.594, 8.09], [1.899, 8.56, 11.37], [6.641, 9.567, 5.544], [3.904, 3.24, 8.751], [10.012, 4.357, 9.121], [6.531, 9.772, 9.888], [6.643, 8.289, 7.858], [3.377, 6.584, 9.9], [7.488, 4.346, 11.858], [7.143, 7.604, 14.238], [7.672, 0.173, 7.65], [1.276, 7.184, 12.061], [0.144, 10.117, 7.857], [0.609, 8.67, 5.689], [5.844, 3.1, 6.988], [0.024, 8.908, 8.938], [0.727, 7.261, 6.489], [7.322, 1.73, 5.464], [0.832, 5.92, 11.127], [2.29, 2.464, 10.602], [2.008, 5.741, 10.041], [1.306, 0.767, 5.932], [0.179, 10.134, 6.227], [6.543, 6.111, 14.105], [0.671, 2.4, 7.905], [7.365, 5.189, 20.467], [3.73, 6.478, 6.756], [7.495, 7.1, 5.73], [4.434, 0.978, 10.278], [7.357, 3.101, 6.37], [7.384, 1.702, 20.151], [7.562, 9.851, 18.971], [7.29, 6.924, 23.783], [1.016, 3.402, 20.086], [5.327, 6.282, 18.155], [8.438, 1.674, 24.211], [4.888, 3.308, 18.616], [8.764, 3.426, 22.398], [2.426, 6.662, 18.386], [2.195, 9.922, 15.306], [3.187, 5.171, 24.209], [0.79, 3.422, 22.205], [0.751, 8.674, 24.164], [1.057, -0.087, 20.091], [8.881, 1.893, 18.793], [8.439, 8.672, 24.211], [6.287, 3.455, 20.04], [6.038, 3.426, 22.199], [0.995, -0.015, 16.709], [3.578, 1.71, 18.922], [1.199, 6.95, 20.009], [7.29, 3.424, 23.785], [3.193, 8.678, 24.208], [5.997, 8.676, 24.152], [4.629, 8.676, 22.678], [10.138, 3.521, 18.564], [9.881, 8.675, 22.689], [3.192, 1.675, 24.207], [10.012, 8.746, 20.428], [3.509, 3.424, 22.39], [4.385, 7.562, 15.921], [2.376, 3.308, 18.458], [5.308, 8.643, 20.472], [3.514, 6.925, 22.398], [0.595, 1.733, 16.003], [4.629, 1.676, 22.678], [7.293, -0.077, 23.784], [0.748, 1.676, 24.166], [9.881, 1.675, 22.69], [2.043, 3.423, 23.788], [6.123, -0.007, 20.141], [7.925, 1.27, 17.036], [8.762, 6.928, 22.393], [5.992, 5.175, 24.155], [2.043, 6.924, 23.789], [6.04, 6.923, 22.197], [0.792, 6.927, 22.204], [7.695, 3.643, 18.544], [3.512, -0.073, 22.391], [4.825, 5.211, 20.47], [9.327, 6.249, 15.596], [2.047, -0.076, 23.79], [2.193, 1.651, 20.409], [6.107, 6.811, 20.019], [10.148, 8.817, 16.637], [10.112, 1.732, 20.518], [4.844, 1.62, 20.566], [0.745, 5.179, 24.156], [5.654, 0.159, 15.504], [8.435, 5.177, 24.208], [4.626, 5.174, 22.68], [3.55, 5.006, 18.755], [5.997, 1.677, 24.152], [3.751, 5.12, 16.615], [2.275, 0.288, 18.227], [8.858, 5.279, 19.09], [7.796, 7.138, 18.976], [8.765, -0.076, 22.399], [0.791, -0.077, 22.209], [6.04, -0.076, 22.198], [9.163, 8.628, 18.552], [9.877, 5.178, 22.684], [10.251, 6.814, 18.558], [4.195, 9.286, 14.232], [6.63, -0.044, 16.988], [10.163, 0.09, 18.509], [2.159, 5.098, 20.323], [8.83, 7.978, 15.327], [5.214, 0.372, 18.304], [2.582, 2.932, 15.421], [7.848, 8.958, 12.089], [6.224, 5.599, 15.623], [7.597, 8.81, 16.647], [1.235, 4.612, 15.414], [0.583, 0.332, 13.429], [1.912, 6.751, 16.131], [10.131, 5.139, 20.592], [1.715, 2.435, 13.23], [9.537, 8.798, 13.868], [2.065, 8.736, 20.195], [9.746, 3.925, 15.183]]}, "run_times": ["melt and quench of 2 cells with the learned potential PET-MAD, 64 runs (163 atoms): 2,686 to 6,185 s each on 4 vCPUs (AMD EPYC).", "r²SCAN relaxation, 128 runs (163 atoms): 104 to 767 s each on 16 vCPUs (AMD EPYC, Intel Xeon).", "HSE06 single point, 4 runs (163 atoms): 394 to 766 s each on 16 vCPUs (AMD EPYC, Intel Xeon)."]}